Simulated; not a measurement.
{"formula": "YIr6Ge3Si", "space_group": "P-6m2", "property": "surface energy and work function", "of": {"face": "(0 0 0 1)", "terminations": ["YIr3Si, with Ir3Ge3 at 1.93 Å beneath it as cut", "Ir3Ge3, with YIr3Si at 1.93 Å beneath it as cut"]}, "method": {"name": "r²SCAN on a slab", "program": "dft", "known_error": "In our r²SCAN tests, work functions were 0.2 eV too low on average and up to 0.7 (37 faces of 16 crystals), and five elements' mean surface energies within 21% of measurement; compounds' are untested."}, "notes": ["The surface stress is rough: in our test on one face of a metal, it went from 0.8 to 1.9 N/m with the mesh and the thickness.", "The slab's two sides differ, so its energy and stress are their means, and any pair of numbers is in the order of the terminations.", "The slab is bare and stoichiometric. A learned potential (PET-OMat) chose its cut and starting positions, from which r²SCAN relaxed it, with its middle held. A reconstruction may have been missed, and no other thickness was tried.", "The values leave out spin–orbit coupling."], "values": {"mean_surface_energy_J_per_m2": 2.24, "work_function_eV": [4.49, 4.98], "mean_tensile_surface_stress_averaged_over_directions_N_per_m": 3.2, "outer_atoms_move_out_from_slab_middle_A": [{"Y": -0.09, "Ir": -0.1, "Si": -0.01}, {"Ir": -0.16, "Ge": 0.12}]}, "structure": {"cell": {"a": 7.113, "c": 3.858}, "sites": [["Y", "1a", 0, 0, 0], ["Ir", "3j", 0.5303, 0.4697, 0], ["Ir", "3k", 0.2018, 0.7982, 0.5], ["Ge", "3k", 0.8058, 0.1942, 0.5], ["Si", "1c", "1/3", "2/3", 0]], "relaxed_in": "r²SCAN", "starting_structure": "a guess, made by putting other elements into another crystal's structure, and relaxing or resizing it with learned potentials", "slab": {"atoms": 33, "thickness_A": 11.6, "surface_cell": {"a": 7.11, "b": 7.11, "gamma": 120.0}}}, "ground_state": {"method": "r²SCAN", "program": "dft", "energy_above_hull_meV_per_atom": 0, "magnetic_order": "none"}, "notes_on_the_results": {"notes": ["The cut breaks 13.7 Ir–Ge (2.57 Å), 13.7 Ir–Ir (2.88 Å), 6.8 Ir–Si (2.52 Å), 6.8 Y–Ge (3.07 Å) and 6.8 Y–Ir (3.15 Å) bonds per nm², for the two new faces together."]}, "run_times": {"this_property": ["The learned potential PET-OMat, first guess at the structure, which DFT may not use (11 atoms): 6 s on 4 vCPUs (AMD EPYC).", "The learned potential PET-OMat, screening and relaxations of candidate slabs, 3 runs (at most 112 atoms): from 31 s (1 face) to 3.8 min (10 faces) on 16 vCPUs, summing to 5.2 min.", "r²SCAN relaxation in a fixed cell, 4 runs (cell with vacuum): from 18 s (33 atoms, 36 k-points, 6 steps) to 1.7 min (44 atoms, 30 k-points, 6 steps) on 16 vCPUs, summing to 4.3 min.", "r²SCAN single point, 6 runs: from 15 s (33 atoms, 64 k-points, cell with vacuum) to 91 s (44 atoms, 56 k-points, cell with vacuum) on 16 vCPUs, summing to 5.6 min.", "r²SCAN single point, 2 runs (11 atoms): 17 s (1,088 k-points) and 76 s (1,232 k-points) on 4 vCPUs (AMD EPYC).", "Together these used 4.1 vCPU-hours.", "These runs were for 4 cuts of its faces together."]}}